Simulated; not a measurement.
{"formula": "CuInO2", "space_group": "R-3m", "property": "phonon-limited carrier mobility", "of": {"carriers": "holes"}, "method": {"name": "Iterated Boltzmann equation with all phonons and electron–phonon matrix elements in PBEsol at the structure given, dipoles and quadrupoles included, on bands that our own script fitted to HSE06's, without spin–orbit coupling", "program": "ABINIT 10.8.3, and our DFT code for HSE06's bands", "known_error": "It leaves out defects, dopants, polarons and two-phonon scattering, and in our tests ten mobilities of crystals without oxygen came out 0.7 to 3.2 times those measured, and those of KTaO₃'s and anatase's electrons, which lie in bands of d states, five and eight times."}, "notes": ["The conductivity mass is the harmonic mean over three axes.", "Values without an axis are means over directions.", "The acoustic phonons' share is that of the resistivity's mean over directions, on the coarser mesh of wavevectors.", "The remaining notes are on the crystal's structure and ground state.", "r²SCAN binds monovalent Cu in oxides too weakly against divalent Cu and the metal, by about 0.1 eV for each Cu atom in our test against measurement. So it makes Cu₂O unstable against CuO and Cu, though the real one is stable.", "r²SCAN puts Cu's and Ag's filled d levels too high, so such a compound's gap is typically 0.8 to 1.5 eV too narrow, and can close."], "caution": "Some of these results are doubtful; see the notes after them.", "values": {"drift_mobility_300K_cm2_per_V_s": 10, "drift_mobility_by_axis_300K_cm2_per_V_s": {"a": 14, "c": 2.4}, "weighted_mobility_300K_cm2_per_V_s": 310, "diffusion_coefficient_300K_cm2_per_s": 0.26, "momentum_relaxation_time_300K_fs": 14, "acoustic_branches_share_of_resistance_to_nearest_5_percent": 10, "conductivity_mass_300K_in_electron_masses": 2.4, "conductivity_mass_by_axis_300K_in_electron_masses": {"a": 1.7, "c": 10}, "density_of_states_mass_of_all_valleys_300K_in_electron_masses": 9.6, "effective_density_of_states_300K_1e19_per_cm3": 75, "modelled_seebeck_coefficient_at_1e18_per_cm3_300K_microvolt_per_K": 700, "modelled_highest_power_factor_300K_microwatt_per_cm_K2": 21, "electronic_permittivity": 4.8, "static_permittivity": 8.2, "highest_phonon_energy_meV": 87}, "structure": {"cell": {"a": 3.307, "c": 17.317}, "sites": [["Cu", "3a", 0, 0, 0], ["In", "3b", 0, 0, 0.5], ["O", "6c", 0, 0, 0.1056]], "relaxed_in": "r²SCAN", "starting_structure": "a measured one from the Crystallography Open Database"}, "ground_state": {"method": "r²SCAN", "program": "our DFT code", "energy_above_hull_meV_per_atom": 21, "magnetic_order": "none"}, "notes_on_the_results": {"notes": ["The power factor isn't converged with the carriers' mesh of wavevectors.", "Of the holes, 70% lie in twelve valleys near k = (0.28, 0.33, 1.44) in the cell's reciprocal vectors and 30% in six valleys near k = (0.22, 0.39, 1) in the cell's reciprocal vectors (12 meV further from the gap). HSE06 can misplace one valley against another by 0.1 eV, which could change the mobility severalfold. The valleys' places and number are PBEsol's.", "The permittivities are PBEsol's, with its gap widened by 1.36 eV, as much as HSE06 widens it between PBEsol's edges. 1/ε∞ − 1/ε₀, together with the polar phonons' energy, sets how strongly those of long wavelength scatter. At shorter wavelengths the scattering keeps more of PBEsol's own screening.", "The Seebeck coefficient and the power factor are from a model with these carriers alone, in which the conductivity is a power of the energy, fitted to the Boltzmann equation's solution. The power factor is the highest within the doping that the model covers, at about 4 × 10²⁰ per cm³. The model leaves out scattering by dopants, screening by their carriers, and phonon drag. In our tests on 19 samples of seven crystals, within the doping that it covers, it gave 0.3 to 1.4 times the measured Seebeck coefficients, and typically 0.8 times. It gave 1.2 to 6 times four measured power factors. With a third as many wavevectors the power factor is 47% higher, so it isn't converged and is probably too high.", "With PBEsol's own bands (conductivity mass 2.4 mₑ) and electronic permittivity (5.7), the mobility would be about 0.69 times as high. With a third as many wavevectors for the carriers, the mobility is 3% higher. That is for the mean. The coarser mesh gives 15 in the basal plane and 2.6 along c."]}, "run_times": {"this_property": ["ABINIT, PBEsol search for band valleys with its ground state (4 atoms): 5.3 min on 32 vCPUs (AMD EPYC).", "ABINIT, PBEsol DFPT electron–phonon coupling with its ground state and iterative Boltzmann mobilities (4 atoms, 5×5×5 q-mesh, k-meshes up to 22×22×22 near the band edge): 9.2 h on 60 vCPUs (AMD EPYC)."]}}